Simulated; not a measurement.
{"formula": "Rb2Mg5Pb3", "space_group": "I4/mmm", "property": "electric field gradients and quadrupole couplings", "method": {"name": "r²SCAN", "program": "dft", "known_error": "In our tests on 74 crystals, 83 quadrupole couplings of various elements lay typically 10% from the measured ones, and within 25% four times in five, though small ones can be far off."}, "notes": ["The gradients are for atoms at rest. Vzz is the tensor's principal value of largest size. A coupling is the size of eQVzz/h, for the isotope's tabulated quadrupole moment Q (Stone, IAEA, INDC(NDS)-0833, 2021). A site's number counts its element's sites in the structure's order.", "Spin–orbit coupling is left out, which can move the gradients at and beside Pb. In our tests it moved some heavy elements' by next to nothing, and Bi's in Bi₂Se₃ by over half.", "We haven't compared a gradient at Pb1 and Pb2 with measurement, so the known error doesn't cover it."], "caution": "Some of these results are doubtful; see the notes after them.", "structure": {"cell": {"a": 5.083, "c": 24.177}, "sites": [["Rb", "4e", 0, 0, 0.3027], ["Mg", "2a", 0, 0, 0], ["Mg", "8g", 0, 0.5, 0.0759], ["Pb", "2b", 0, 0, 0.5], ["Pb", "4e", 0, 0, 0.1378]], "relaxed_in": "r²SCAN", "starting_structure": "a calculated one, made by putting other elements into a structure from the Materials Project or the Crystallography Open Database and relaxing it with the learned potential PET-OMat"}, "values": {"sites": {"Rb": {"Vzz_1e21_V_per_m2": 0.53, "asymmetry": 0.0, "isotope": "87Rb", "quadrupole_coupling_size_MHz": 1.7, "highest_NQR_line_MHz": 0.85}, "Mg1": {"Vzz_1e21_V_per_m2": -1.08, "asymmetry": 0.0, "Vzz_axis": "along c (towards a neighbouring Pb)", "isotope": "25Mg", "quadrupole_coupling_size_MHz": 5.19, "highest_NQR_line_MHz": 1.56}, "Mg2": {"Vzz_1e21_V_per_m2": -1.34, "asymmetry": 0.73, "Vzz_axis": "at right angles to c", "isotope": "25Mg", "quadrupole_coupling_size_MHz": 6.46, "highest_NQR_line_MHz": 1.79}, "Pb1": {"Vzz_1e21_V_per_m2": -29.5, "asymmetry": 0.0}, "Pb2": {"Vzz_1e21_V_per_m2": 23.7, "asymmetry": 0.0}}}, "ground_state": {"method": "r²SCAN", "program": "dft", "energy_above_hull_meV_per_atom": 0, "magnetic_order": "none"}, "notes_on_the_results": {"notes": ["At Rb, Pb1 and Pb2, a coarser mesh of k-points may change the gradient by up to a quarter, or by 0.04 × 10²¹ V/m² where it is small.", "The remaining notes are on the crystal's structure and ground state.", "Spin–orbit coupling takes the ground state's density of states at the Fermi level from 0.38 to 0.25 per eV per atom."]}, "run_times": {"this_property": ["r²SCAN single point with electric field gradients, 2 runs (10 atoms): 18 s (675 k-points) and 26 s (1,600 k-points) on 16 vCPUs (Intel Xeon)."]}}